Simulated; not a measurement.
{"formula": "CsCdMnCl5", "space_group": "C2/c", "property": "magnetic ground state among collinear orders", "method": {"name": "r²SCAN+U+rVV10 (U = 1.7 eV on Mn)", "program": "dft", "known_error": "On oxides and halides with a U in our tests, it told rightly whether a magnet has a net moment or is an antiferromagnet in 158 of 184, missed measured ordered moments by 0.3 μB on average, and gave an order to 10 of 11 that really have none. Its competing phases and elements may have used any of our builds. Put on one zero, their energies agreed within 0.13 meV per atom in nine of ten, but about one magnetic run in fifty ended in another state."}, "notes": ["The moments are spins alone, and a site's is that within a sphere whose radius is about 0.4 of its atom's shortest bond.", "In our tests on five chlorides and bromides, the gap in r²SCAN with a U was up to 1.5 eV too narrow."], "caution": "Some of these results are doubtful; see the notes after them.", "values": {"magnetic_order": "antiferromagnetic", "kind_of_order_is_decided_in_this_method": true, "net_moment_μB_per_formula_unit": 0.0, "site_moments_μB": {"Mn": [4.34, -4.34]}, "list_of_orders": [{"order": "the ground state's order (spins opposed in all of the Mn–Mn pairs at 5.39 Å and none at 6.60 Å)", "energy_meV_per_magnetic_atom": -0.9}, {"order": "spins opposed in half of the Mn–Mn pairs at 5.39 Å and half at 6.60 Å", "energy_meV_per_magnetic_atom": -0.7}, {"order": "spins opposed in all of the Mn–Mn pairs at 5.39 Å and half at 6.60 Å", "energy_meV_per_magnetic_atom": -0.6}, {"order": "spins opposed in none of the Mn–Mn pairs at 5.39 Å and all at 6.60 Å", "energy_meV_per_magnetic_atom": -0.6}, {"order": "parallel spins", "energy_meV_per_magnetic_atom": 0}]}, "structure": {"cell": {"a": 8.91, "b": 12.218, "c": 9.376, "beta": 111}, "sites": [["Cs", "4e", 0, 0.35, 0.25], ["Cd", "4a", 0, 0, 0], ["Mn", "4e", 0, 0.69, 0.25], ["Cl", "4e", 0, 0.0723, 0.25], ["Cl", "8f", 0.1067, 0.1996, 0.6016], ["Cl", "8f", 0.1924, 0.4191, 0.941]], "relaxed_in": "r²SCAN+U+rVV10 (U = 1.7 eV on Mn)", "starting_structure": "a calculated one from the Alexandria database"}, "ground_state": {"method": "r²SCAN+U+rVV10", "program": "dft", "energy_above_hull_meV_per_atom": 73}, "notes_on_the_results": {"notes": ["By their coarse meshes of k-points, the list's energies can be several meV off.", "The lowest orders that were compared lie within 1 meV per magnetic atom of each other, so in this method the crystal would order only below about 10 K, if at all, unless other pairs of spins couple more strongly.", "Spins are opposed in all of the Mn–Mn pairs at 5.39 Å and in none at 6.60 Å. The spins form alternating (100) layers, 4.2 Å apart.", "This is the lowest state found from nine collinear starts. The list's distances and energies, per Mn, are from rougher runs with fewer k-points, on the structure relaxed from parallel spins. With the full k-points, and relaxed only where that promised a gain, this state lies 0.8 meV per Mn below parallel spins. Relaxing this order promised next to no gain, so its structure is the one to which the parallel start relaxed. The list leaves out further states, from −0.5 up."]}}